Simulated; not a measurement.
{"material": "amorphous SiO₂/largely crystalline HfO₂ with an oxide layer of 50% Nb and 50% Y", "family": "dipole layers between amorphous silica and largely crystalline hafnia", "design": {"dopant": "Nb", "codopant": "Y", "share": 50}, "added_cations_1e14_per_cm2": {"Nb": 3.63, "Y": 3.63}, "method": "Learned potentials made this structure. NEP89 quenched the two films, and PET-MAD relaxed them, and then, with every mass set to 25 u, melted the middle of the stack at 5000 K, held it at 3200 K for 4.5 ps, cooled it to 1400 K in 9 ps and then to 100 K, and relaxed it. r²SCAN at 500 eV (PAW, Γ point, dipole correction) then relaxed it for up to 12 steps, towards 0.12 eV/Å. Atoms tagged 0 stayed where the potentials put them, and those tagged 2 moved as one body. The undoped stacks' and crystalline oxides' values were calculated beforehand in the DFT code, with the same PAW files. A threshold shift is the vacuum step of a blank, which is the same stack with a layer of HfO₂, less this stack's.", "check_against_measurements": "This method missed its check: for six elements, differences between mean shifts were 0.32 V off, where 0.25 was allowed and predicting no change gives 0.44. That supports a large change's direction, and not its size. The other quantities are unchecked. No measured shift was compared for Nb. Measured with Y alone, in other stacks: −0.14 V for 0.1 nm of its oxide, and −0.22 V for 0.7 nm (Zheng et al., IEEE Transactions on Electron Devices, 2022).", "limits": "There is no silicon channel, gate metal or fixed charge, and the layer was put at the interface by hand. The potentials have no explicit long-range electrostatics. PET-MAD's energies favour large dipoles more than r²SCAN's do, so it probably exaggerates differences between layers. The slab's free faces can set its gap. The melt's height is fixed by an assumed volume for each oxide, which the added thickness mostly repeats.", "note": "This is one small glass. Its step scatters from glass to glass by 0.6 to 1.2 V, depending on the layer, so only the mean of many is a prediction. A state's shares are as the DFT code divides it among the atoms, and another division would give other shares.", "zero_of_the_shifts": "The blank only adds HfO₂ to HfO₂, which should shift nothing, yet its vacuum step lies 0.26 ± 0.05 V from that of the stack with no layer, for an unknown cause. So the zero of these shifts is unsure by about that much, and those from the blank were mostly more negative than the measured ones. This layer's mean shift is negative from the blank and positive from the stack with no layer, so the calculation doesn't show which way it moves a threshold.", "threshold_shift_of_all_cells_V": {"mean": -0.158, "standard_error": 0.061, "cells": 126, "mean_from_the_stack_with_no_layer": 0.104}, "r2SCAN": {"vacuum_step_hafnia_less_silica_eV": -1.573, "slab_gap_eV": 3.119, "highest_filled_state_shares": {"O": 0.96, "Si": 0.01, "Hf": 0.02, "Nb": 0.0, "Y": 0.01}, "lowest_empty_state_shares": {"O": 0.35, "Si": 0.01, "Hf": 0.02, "Nb": 0.6, "Y": 0.01}, "threshold_shift_V": -0.05, "largest_force_left_eV_per_angstrom": 0.101, "dopants": {"Nb": {"effective_coordination_number": 5.03, "oxygen_bond_angstrom": 1.937, "share_of_its_oxygens_on_Si": 0.53, "share_of_its_oxygens_on_Hf": 0.21}, "Y": {"effective_coordination_number": 5.39, "oxygen_bond_angstrom": 2.261, "share_of_its_oxygens_on_Si": 0.28, "share_of_its_oxygens_on_Hf": 0.44}}, "Si_O_Si_bridges": 41, "oxygens_on_one_Si": 14, "O_O_bonds": 0}, "structure_from_the_learned_potentials": {"cell_angstrom": [10.5, 10.5, 29.0], "elements": "O Si O Si O O O Si Si Si Si O O O O O O O Si O O O O O O O O Si Si O O O Si Si Si Si O O O O O Si O Si Si O O Si O O O Si Si Si O O Si O O O O O O O O O O Si Si O O Si O O O O Hf O Hf O Hf O O O O O O O Hf O O O O Hf O Hf Hf Hf Hf Hf O O O O O O O O Hf Hf O O O O O O O O Hf Hf O O Hf O Hf O O Hf O Hf O Hf O O Hf O Hf O Hf Hf O Hf O O O Nb O Y O Y O Nb Y Nb O O Y O O O O O Nb O O O O O", "tags": "111000110111011110001100110111010010110011110001111000000001000001000001122112111111121221121221221122221211112111222112122222222112112122121122111111111111111111111111", "positions_angstrom": [[1.662, 4.528, 14.412], [2.211, 1.318, 15.765], [9.41, 1.863, 13.375], [8.991, 2.382, 6.124], [5.299, 9.043, 7.023], [9.316, 6.219, 5.038], [1.616, 10.468, 16.418], [7.021, 2.427, 11.412], [4.609, 7.704, 7.606], [1.746, 4.684, 11.144], [3.188, 4.766, 13.769], [1.076, 9.843, 9.087], [9.418, 9.768, 7.386], [7.922, 3.752, 11.75], [6.932, 5.614, 9.402], [2.998, 4.851, 12.156], [4.322, 5.174, 9.282], [3.86, 3.095, 7.912], [1.38, 1.75, 6.483], [6.755, 5.609, 5.031], [0.835, 3.523, 11.879], [4.916, 7.628, 9.184], [10.026, 8.776, 5.037], [5.055, 3.831, 5.772], [5.592, 2.508, 12.148], [7.014, 2.322, 9.804], [8.08, 2.36, 7.478], [5.457, 6.19, 9.817], [10.055, 6.613, 10.605], [8.906, 6.358, 11.753], [10.437, 7.407, 7.236], [4.91, 10.489, 13.277], [5.292, 5.45, 5.704], [2.692, 6.386, 6.055], [2.334, 0.471, 9.03], [8.342, 5.941, 8.664], [5.406, 6.319, 11.381], [9.657, 5.512, 9.463], [0.071, 2.704, 6.396], [8.96, 0.892, 5.42], [2.034, 4.204, 9.629], [8.924, 0.444, 12.691], [0.99, 6.129, 11.169], [0.172, 0.306, 10.188], [9.948, 10.167, 5.888], [8.339, 5.241, 7.223], [8.464, 3.611, 5.205], [7.792, 1.377, 8.747], [9.277, 0.878, 9.425], [10.1, 10.412, 11.682], [1.449, 1.753, 14.345], [4.161, 2.634, 6.389], [5.199, 0.071, 7.538], [8.218, 5.172, 5.604], [0.951, 0.298, 5.885], [2.693, 2.35, 5.718], [10.4, 7.28, 5.605], [2.547, 5.174, 7.148], [3.906, 0.121, 8.517], [10.122, 8.075, 9.85], [8.208, 7.57, 8.505], [5.4, 6.366, 7.071], [3.919, 6.022, 5.021], [6.625, 0.3, 8.246], [1.715, 1.569, 8.047], [1.669, 1.082, 10.462], [4.995, 1.237, 6.412], [9.597, 8.398, 8.236], [3.162, 4.442, 8.476], [3.12, 7.67, 6.949], [1.366, 6.71, 5.203], [8.364, 5.061, 12.607], [5.516, 4.473, 18.376], [1.92, 9.774, 23.975], [1.921, 6.276, 23.979], [0.544, 4.474, 18.31], [4.311, 4.538, 19.933], [1.918, 2.773, 23.975], [6.814, 9.782, 18.356], [0.275, 6.264, 20.251], [4.227, 0.994, 19.842], [3.035, 6.183, 19.753], [2.776, 1.012, 18.464], [8.258, 6.284, 20.127], [6.934, 8.526, 13.141], [4.325, 4.526, 21.966], [8.096, 0.988, 18.103], [9.575, 4.531, 21.964], [3.071, 8.024, 23.551], [5.474, 9.756, 20.217], [0.211, 9.803, 20.28], [9.578, 8.024, 21.966], [0.238, 8.118, 18.346], [3.067, 1.024, 23.548], [6.846, 1.026, 22.162], [1.464, 6.518, 18.556], [0.485, 9.774, 22.446], [5.736, 6.275, 22.45], [4.117, 8.085, 19.815], [9.312, 8.09, 19.84], [9.572, 1.03, 21.963], [1.6, 4.526, 22.161], [9.611, 9.778, 23.914], [9.609, 2.778, 23.915], [7.951, 8.017, 18.288], [9.613, 6.276, 23.921], [5.576, 1.073, 18.343], [6.376, 6.18, 16.52], [1.542, 9.828, 18.445], [9.382, 4.589, 19.811], [6.85, 4.527, 22.16], [2.991, 3.052, 19.861], [0.205, 2.782, 20.318], [7.058, 9.907, 16.282], [4.321, 1.025, 21.965], [7.172, 6.275, 23.978], [4.362, 9.776, 23.923], [0.186, 1.008, 18.377], [6.792, 2.788, 18.413], [8.317, 1.026, 23.547], [2.938, 9.698, 20.031], [4.362, 6.273, 23.919], [8.321, 8.025, 23.55], [1.605, 8.025, 22.159], [3.068, 4.523, 23.549], [7.169, 2.778, 23.976], [6.852, 8.024, 22.161], [5.732, 2.777, 22.449], [7.171, 9.774, 23.976], [9.308, 1.008, 19.848], [9.548, 4.617, 13.63], [5.733, 9.774, 22.45], [8.221, 2.837, 19.884], [8.153, 9.82, 19.99], [0.482, 2.776, 22.446], [8.165, 4.766, 18.145], [8.319, 4.526, 23.549], [1.596, 1.025, 22.159], [1.474, 2.559, 18.692], [0.484, 6.276, 22.45], [5.489, 2.747, 20.333], [6.817, 6.331, 18.554], [4.327, 8.031, 21.968], [4.359, 2.775, 23.918], [1.907, 2.726, 16.672], [0.842, 4.6, 16.23], [10.032, 3.223, 15.662], [4.283, 7.038, 16.44], [2.784, 8.086, 18.05], [8.461, 1.21, 15.89], [7.661, 0.967, 11.838], [4.944, 1.769, 13.869], [5.631, 6.839, 13.322], [0.276, 3.067, 13.619], [3.772, 1.238, 15.367], [7.221, 5.428, 13.699], [8.04, 4.898, 15.789], [4.111, 3.522, 14.132], [10.081, 5.873, 16.229], [8.551, 10.194, 14.067], [5.119, 8.425, 15.023], [7.296, 2.958, 16.475], [6.371, 9.686, 14.392], [6.576, 1.389, 14.591], [3.816, 6.096, 14.405], [5.527, 6.336, 20.286], [5.39, 8.044, 18.226], [2.357, 5.678, 16.881]]}, "structure_after_r2SCAN": {"cell_angstrom": [10.5, 10.5, 29.0], "elements": "O Si O Si O O O Si Si Si Si O O O O O O O Si O O O O O O O O Si Si O O O Si Si Si Si O O O O O Si O Si Si O O Si O O O Si Si Si O O Si O O O O O O O O O O Si Si O O Si O O O O Hf O Hf O Hf O O O O O O O Hf O O O O Hf O Hf Hf Hf Hf Hf O O O O O O O O Hf Hf O O O O O O O O Hf Hf O O Hf O Hf O O Hf O Hf O Hf O O Hf O Hf O Hf Hf O Hf O O O Nb O Y O Y O Nb Y Nb O O Y O O O O O Nb O O O O O", "tags": "111000110111011110001100110111010010110011110001111000000001000001000001122112111111121221121221221122221211112111222112122222222112112122121122111111111111111111111111", "positions_angstrom": [[2.047, 4.915, 14.406], [2.734, 1.759, 15.878], [9.947, 1.97, 13.42], [8.991, 2.382, 6.124], [5.299, 9.043, 7.023], [9.316, 6.219, 5.038], [2.166, 10.903, 16.533], [7.275, 2.587, 11.436], [4.609, 7.704, 7.606], [1.935, 4.889, 11.156], [3.551, 5.157, 13.695], [1.141, 9.847, 9.092], [9.418, 9.768, 7.386], [8.175, 3.914, 11.75], [6.94, 5.588, 9.395], [3.214, 5.207, 12.1], [4.339, 5.18, 9.289], [3.86, 3.095, 7.912], [1.38, 1.75, 6.483], [6.755, 5.609, 5.031], [1.128, 3.752, 12.006], [4.923, 7.626, 9.181], [10.026, 8.776, 5.037], [5.055, 3.831, 5.772], [5.842, 2.731, 12.139], [7.165, 2.331, 9.851], [8.08, 2.36, 7.478], [5.481, 6.197, 9.825], [10.144, 6.696, 10.56], [9.073, 6.497, 11.778], [10.437, 7.407, 7.236], [5.242, 10.844, 13.467], [5.292, 5.45, 5.704], [2.692, 6.386, 6.055], [2.363, 0.491, 9.029], [8.342, 5.941, 8.664], [5.545, 6.432, 11.383], [9.681, 5.573, 9.467], [0.071, 2.704, 6.396], [8.96, 0.892, 5.42], [2.076, 4.262, 9.667], [9.25, 0.626, 12.769], [1.118, 6.294, 11.065], [0.238, 0.311, 10.177], [9.948, 10.167, 5.888], [8.339, 5.241, 7.223], [8.464, 3.611, 5.205], [7.832, 1.358, 8.748], [9.321, 0.841, 9.426], [10.242, 10.421, 11.691], [1.97, 2.115, 14.445], [4.161, 2.634, 6.389], [5.199, 0.071, 7.538], [8.218, 5.172, 5.604], [0.951, 0.298, 5.885], [2.693, 2.35, 5.718], [10.4, 7.28, 5.605], [2.547, 5.174, 7.148], [3.906, 0.121, 8.517], [10.128, 8.158, 9.82], [8.208, 7.57, 8.505], [5.4, 6.366, 7.071], [3.919, 6.022, 5.021], [6.625, 0.3, 8.246], [1.715, 1.569, 8.047], [1.717, 1.121, 10.448], [4.995, 1.237, 6.412], [9.597, 8.398, 8.236], [3.162, 4.442, 8.476], [3.12, 7.67, 6.949], [1.366, 6.71, 5.203], [8.584, 5.199, 12.65], [6.13, 4.937, 18.421], [2.617, 10.253, 24.038], [2.618, 6.755, 24.042], [1.14, 4.945, 18.36], [4.975, 5.0, 20.006], [2.615, 3.252, 24.038], [7.42, 10.232, 18.44], [0.953, 6.732, 20.313], [4.864, 1.475, 19.902], [3.704, 6.62, 19.772], [3.401, 1.483, 18.534], [8.931, 6.742, 20.17], [7.237, 8.988, 13.024], [5.022, 5.005, 22.028], [8.719, 1.424, 18.158], [10.271, 5.01, 22.027], [3.768, 8.503, 23.614], [6.143, 10.207, 20.264], [0.885, 10.259, 20.345], [10.275, 8.502, 22.029], [0.871, 8.565, 18.401], [3.764, 1.503, 23.611], [7.543, 1.505, 22.225], [2.106, 6.977, 18.608], [1.182, 10.253, 22.509], [6.432, 6.754, 22.513], [4.778, 8.536, 19.871], [9.97, 8.556, 19.905], [10.268, 1.509, 22.026], [2.297, 5.005, 22.224], [10.308, 10.257, 23.977], [10.306, 3.257, 23.978], [8.589, 8.49, 18.36], [10.31, 6.754, 23.984], [6.202, 1.55, 18.43], [6.987, 6.603, 16.592], [2.185, 10.282, 18.531], [10.037, 5.041, 19.873], [7.547, 5.006, 22.222], [3.669, 3.507, 19.92], [0.879, 3.282, 20.395], [7.466, 10.358, 16.364], [5.018, 1.504, 22.028], [7.869, 6.754, 24.041], [5.059, 10.256, 23.986], [0.836, 1.49, 18.484], [7.434, 3.259, 18.497], [9.014, 1.505, 23.61], [3.616, 10.164, 20.091], [5.059, 6.752, 23.982], [9.018, 8.504, 23.612], [2.302, 8.504, 22.222], [3.764, 5.002, 23.612], [7.866, 3.256, 24.039], [7.549, 8.503, 22.224], [6.428, 3.256, 22.512], [7.868, 10.253, 24.039], [9.951, 1.466, 19.92], [9.761, 4.771, 13.689], [6.43, 10.253, 22.513], [8.892, 3.285, 19.957], [8.818, 10.28, 20.073], [1.179, 3.255, 22.509], [8.77, 5.165, 18.212], [9.016, 5.005, 23.612], [2.293, 1.504, 22.222], [2.116, 3.031, 18.773], [1.181, 6.756, 22.512], [6.18, 3.234, 20.397], [7.472, 6.79, 18.607], [5.024, 8.51, 22.031], [5.056, 3.254, 23.981], [2.439, 3.185, 16.742], [1.361, 5.038, 16.269], [10.558, 3.592, 15.723], [4.887, 7.354, 16.486], [3.42, 8.532, 18.123], [8.874, 1.571, 15.923], [7.972, 1.219, 11.999], [5.345, 2.161, 13.949], [6.024, 7.226, 13.201], [0.658, 3.32, 13.769], [4.308, 1.71, 15.55], [7.463, 5.672, 13.723], [8.529, 5.271, 15.792], [4.463, 3.899, 14.06], [10.566, 6.257, 16.185], [8.89, 10.435, 14.184], [5.658, 8.698, 15.059], [7.801, 3.362, 16.525], [6.78, 10.063, 14.415], [7.02, 1.803, 14.595], [4.241, 6.466, 14.331], [6.205, 6.797, 20.35], [6.018, 8.458, 18.274], [2.872, 6.143, 16.865]]}, "run_times": ["melt and quench of 2 cells with the learned potential PET-MAD, 64 runs (168 atoms): 2,430 to 6,181 s each on 4 vCPUs (AMD EPYC, Intel Xeon).", "r²SCAN relaxation, 128 runs (168 atoms): 105 to 1,023 s each on 16 vCPUs (AMD EPYC, Intel Xeon).", "HSE06 single point, 4 runs (168 atoms): 433 to 1,474 s each on 16 vCPUs (AMD EPYC, Intel Xeon)."]}